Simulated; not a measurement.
{"material": "amorphous SiO₂/largely crystalline HfO₂ with an oxide layer of Tl, at 10.9×10¹⁴ cations/cm²", "family": "thinner and thicker dipole layers between amorphous silica and largely crystalline hafnia", "design": {"dopant": "Tl", "codopant": null, "share": 50, "cations": 12}, "added_cations_1e14_per_cm2": {"Tl": 10.88}, "method": "Learned potentials made this structure. NEP89 quenched the two films, and PET-MAD relaxed them, and then, with every mass set to 25 u, melted the middle of the stack at 5000 K, held it at 3200 K for 4.5 ps, cooled it to 1400 K in 9 ps and then to 100 K, and relaxed it. r²SCAN at 500 eV (PAW, Γ point, dipole correction) then relaxed it for up to 12 steps, towards 0.12 eV/Å. Atoms tagged 0 stayed where the potentials put them, and those tagged 2 moved as one body. The undoped stacks' and crystalline oxides' values were calculated beforehand in the DFT code, with the same PAW files. A threshold shift is the vacuum step of a blank, which is the same stack with a layer of HfO₂, less this stack's. The blank's layer has as many cations as this one. What HSE06 adds to the blank is taken from a blank with eight. No cell was tested for whether bonds still join the silica to the hafnia.", "check_against_measurements": "At this dose the method failed its check. With La, Al and Y, mean shifts from the blank were 0.37 V off, where predicting no shift gives 0.29, though the three came out in the measured order. From the stack with no layer, which wasn't the check's zero, they were 0.20 V off. The measured values were interpolated or scaled from other doses, and the other elements and quantities are unchecked at this one. No measured shift was compared for Tl.", "limits": "There is no silicon channel, gate metal or fixed charge, and the layer was put at the interface by hand. The potentials have no explicit long-range electrostatics. PET-MAD's energies favour large dipoles more than r²SCAN's do, so it probably exaggerates differences between layers. The slab's free faces can set its gap. The melt's height is fixed by an assumed volume for each oxide, which the added thickness mostly repeats.", "note": "This is one small glass. Its step scatters from glass to glass by 0.6 to 1.2 V, depending on the layer, so only the mean of many is a prediction. A state's shares are as the DFT code divides it among the atoms, and another division would give other shares.", "zero_of_the_shifts": "The blank only adds HfO₂ to HfO₂, which should shift nothing, yet its vacuum step lies 0.41 ± 0.05 V from that of the stack with no layer, for an unknown cause. So the zero of these shifts is unsure by about that much, and those from the blank were mostly more negative than the measured ones.", "threshold_shift_of_all_cells_V": {"mean": -1.462, "standard_error": 0.076, "cells": 119, "mean_from_the_stack_with_no_layer": -1.042}, "r2SCAN": {"vacuum_step_hafnia_less_silica_eV": -0.747, "slab_gap_eV": 2.787, "highest_filled_state_shares": {"Si": 0.01, "O": 0.49, "Hf": 0.03, "Tl": 0.47}, "lowest_empty_state_shares": {"Si": 0.01, "O": 0.25, "Hf": 0.03, "Tl": 0.71}, "threshold_shift_V": -1.329, "largest_force_left_eV_per_angstrom": 0.112, "dopants": {"Tl": {"effective_coordination_number": 2.98, "oxygen_bond_angstrom": 2.557, "share_of_its_oxygens_on_Si": 0.54, "share_of_its_oxygens_on_Hf": 0.62}}, "Si_O_Si_bridges": 43, "oxygens_on_one_Si": 10, "O_O_bonds": 0}, "structure_from_the_learned_potentials": {"cell_angstrom": [10.5, 10.5, 30.0], "elements": "Si Si Si O O Si O Si O O O O O Si O Si O Si O O O Si O O Si O O O O O Si Si Si O Si Si O Si O O O O Si O Si O O O O O Si Si O O O Si Si O O O Si O O Si O O O O O O O O Hf O O O Hf O O O O O O O O O O O Hf Hf O O O O Hf O Hf Hf Hf Hf Hf O O O O Hf O Hf O Hf Hf O O O O Hf O O Hf O Hf Hf Hf O O Hf Hf O Hf Hf O O O O Hf O O O O O O O O O O O Tl Tl Tl Tl O Tl Tl O Tl O Tl Tl O Tl Tl Tl", "tags": "100000100111101010100010000011111100110000011010001111111110111101101000122212212212222111111221112121211212122211211122211221112212212111221221111111111111111111", "positions_angstrom": [[4.579, 5.649, 17.01], [4.351, 6.326, 8.597], [2.448, 8.462, 7.748], [2.838, 4.144, 5.908], [7.627, 9.33, 5.05], [5.653, 1.527, 7.497], [5.041, 0.874, 8.83], [7.677, 0.293, 5.745], [6.146, 0.677, 6.178], [2.771, 7.272, 12.331], [8.975, 9.791, 11.571], [3.972, 6.32, 10.161], [5.438, 7.566, 12.108], [7.079, 5.138, 5.85], [2.556, 9.909, 13.009], [1.261, 4.443, 6.158], [1.386, 3.504, 10.292], [0.442, 7.311, 6.099], [3.773, 10.15, 10.745], [1.574, 8.473, 6.365], [0.241, 3.421, 5.357], [9.214, 2.897, 5.673], [7.806, 4.486, 11.658], [8.537, 1.519, 5.014], [8.112, 7.9, 5.68], [5.745, 7.101, 8.439], [7.882, 7.853, 7.301], [10.353, 6.924, 7.55], [9.638, 4.727, 9.905], [9.52, 3.78, 13.536], [0.389, 7.36, 9.03], [9.3, 0.834, 11.05], [8.612, 5.604, 10.834], [1.17, 6.118, 9.713], [7.291, 6.694, 8.29], [4.309, 4.074, 6.587], [0.393, 1.118, 11.138], [9.674, 8.298, 11.504], [3.362, 9.729, 8.096], [4.557, 2.524, 6.899], [8.149, 4.062, 5.289], [8.451, 0.153, 7.162], [8.473, 1.536, 8.031], [9.757, 8.053, 9.911], [3.617, 0.266, 9.27], [7.405, 5.312, 7.442], [1.451, 8.547, 8.989], [3.285, 7.091, 7.662], [7.002, 2.208, 8.101], [9.685, 7.836, 5.246], [3.554, 0.389, 12.199], [1.95, 8.414, 13.129], [7.718, 6.42, 9.791], [0.405, 5.882, 18.942], [9.04, 6.81, 11.914], [8.205, 3.287, 12.767], [1.684, 1.956, 10.644], [8.932, 1.113, 9.508], [2.75, 1.816, 11.868], [4.376, 4.826, 8.021], [4.199, 6.637, 11.76], [3.757, 6.059, 15.654], [4.351, 5.19, 12.525], [0.674, 4.614, 9.362], [0.984, 4.418, 7.778], [2.391, 1.337, 9.317], [4.919, 0.75, 12.903], [9.368, 2.627, 7.271], [0.46, 8.425, 12.455], [7.318, 6.586, 5.116], [1.026, 5.926, 5.52], [5.529, 4.662, 5.661], [6.588, 9.837, 20.888], [3.823, 6.356, 23.164], [6.31, 1.11, 24.923], [3.823, 9.856, 23.165], [9.361, 2.911, 20.548], [6.353, 6.357, 22.966], [1.106, 6.352, 22.987], [5.307, 4.552, 21.358], [6.31, 4.608, 24.92], [3.511, 1.102, 24.983], [10.302, 1.244, 21.427], [8.75, 8.104, 24.986], [1.065, 4.603, 24.943], [6.31, 8.113, 24.916], [9.08, 2.849, 23.171], [7.63, 4.077, 20.505], [0.409, 10.039, 20.577], [7.032, 6.18, 20.727], [7.946, 0.653, 16.505], [2.988, 9.005, 17.889], [0.154, 8.086, 21.177], [6.352, 9.863, 22.962], [2.362, 6.353, 24.566], [8.481, 1.85, 11.991], [3.382, 8.14, 16.098], [0.892, 6.166, 20.787], [10.198, 1.101, 23.466], [2.098, 2.423, 20.999], [7.603, 9.854, 24.551], [5.198, 0.978, 21.367], [1.107, 9.854, 22.985], [7.871, 6.037, 18.88], [3.852, 2.894, 20.055], [2.362, 2.852, 24.566], [7.567, 8.076, 20.942], [10.195, 4.601, 23.469], [5.319, 6.468, 19.8], [7.603, 6.354, 24.553], [2.362, 9.854, 24.567], [9.08, 9.852, 23.169], [6.385, 10.013, 18.876], [6.365, 2.541, 18.624], [6.355, 2.852, 22.963], [6.014, 2.659, 20.662], [2.128, 0.459, 20.332], [10.074, 4.666, 21.391], [7.603, 2.85, 24.552], [3.51, 8.103, 24.982], [4.941, 4.606, 23.447], [7.576, 4.267, 17.983], [3.818, 5.014, 20.06], [1.107, 2.848, 22.984], [3.826, 2.855, 23.167], [4.105, 8.107, 19.347], [7.921, 0.898, 18.43], [4.884, 8.746, 21.06], [4.94, 8.107, 23.445], [4.943, 1.106, 23.446], [2.256, 4.604, 21.179], [1.066, 8.105, 24.943], [8.749, 4.6, 24.984], [7.698, 1.324, 20.646], [10.196, 8.104, 23.468], [3.621, 4.88, 18.063], [0.777, 2.909, 19.717], [9.577, 10.316, 19.134], [1.067, 1.105, 24.943], [8.753, 1.1, 24.985], [8.946, 2.716, 18.582], [9.08, 6.353, 23.174], [3.509, 4.605, 24.981], [4.77, 7.234, 17.514], [5.964, 4.874, 16.848], [8.768, 4.381, 16.469], [6.295, 5.77, 13.986], [9.639, 7.528, 17.936], [3.844, 1.181, 18.048], [5.313, 3.165, 11.248], [2.76, 6.907, 20.088], [5.64, 1.818, 15.132], [9.573, 5.879, 14.734], [6.842, 3.16, 13.592], [6.795, 8.563, 16.618], [4.769, 9.151, 15.356], [1.042, 4.13, 17.561], [2.42, 4.747, 13.855], [1.87, 8.094, 14.711], [9.825, 2.424, 15.562], [9.432, 9.797, 15.065], [6.364, 9.331, 13.321]]}, "structure_after_r2SCAN": {"cell_angstrom": [10.5, 10.5, 30.0], "elements": "Si Si Si O O Si O Si O O O O O Si O Si O Si O O O Si O O Si O O O O O Si Si Si O Si Si O Si O O O O Si O Si O O O O O Si Si O O O Si Si O O O Si O O Si O O O O O O O O Hf O O O Hf O O O O O O O O O O O Hf Hf O O O O Hf O Hf Hf Hf Hf Hf O O O O Hf O Hf O Hf Hf O O O O Hf O O Hf O Hf Hf Hf O O Hf Hf O Hf Hf O O O O Hf O O O O O O O O O O O Tl Tl Tl Tl O Tl Tl O Tl O Tl Tl O Tl Tl Tl", "tags": "100000100111101010100010000011111100110000011010001111111110111101101000122212212212222111111221112121211212122211211122211221112212212111221221111111111111111111", "positions_angstrom": [[4.441, 5.245, 17.04], [4.351, 6.326, 8.597], [2.448, 8.462, 7.748], [2.838, 4.144, 5.908], [7.627, 9.33, 5.05], [5.653, 1.527, 7.497], [5.035, 0.868, 8.829], [7.677, 0.293, 5.745], [6.146, 0.677, 6.178], [2.702, 7.258, 12.257], [8.946, 9.753, 11.547], [3.958, 6.304, 10.15], [5.382, 7.471, 12.161], [7.079, 5.138, 5.85], [2.511, 9.843, 13.037], [1.261, 4.443, 6.158], [1.375, 3.47, 10.295], [0.442, 7.311, 6.099], [3.741, 10.108, 10.745], [1.574, 8.473, 6.365], [0.241, 3.421, 5.357], [9.214, 2.897, 5.673], [7.769, 4.442, 11.636], [8.537, 1.519, 5.014], [8.112, 7.9, 5.68], [5.745, 7.101, 8.439], [7.882, 7.853, 7.301], [10.353, 6.924, 7.55], [9.632, 4.698, 9.912], [9.356, 3.657, 13.608], [0.391, 7.341, 9.037], [9.272, 0.795, 11.043], [8.589, 5.567, 10.838], [1.163, 6.094, 9.721], [7.291, 6.694, 8.29], [4.309, 4.074, 6.587], [0.362, 1.096, 11.15], [9.645, 8.256, 11.518], [3.362, 9.729, 8.096], [4.557, 2.524, 6.899], [8.149, 4.062, 5.289], [8.451, 0.153, 7.162], [8.473, 1.536, 8.031], [9.762, 8.021, 9.925], [3.613, 0.257, 9.279], [7.405, 5.312, 7.442], [1.453, 8.528, 8.991], [3.285, 7.091, 7.662], [7.002, 2.208, 8.101], [9.685, 7.836, 5.246], [3.515, 0.311, 12.219], [1.907, 8.345, 13.143], [7.723, 6.401, 9.783], [0.282, 5.386, 19.012], [9.016, 6.766, 11.917], [8.091, 3.215, 12.736], [1.663, 1.919, 10.662], [8.944, 1.094, 9.493], [2.719, 1.75, 11.896], [4.376, 4.826, 8.021], [4.129, 6.585, 11.759], [3.644, 5.707, 15.676], [4.199, 5.131, 12.52], [0.666, 4.591, 9.367], [0.984, 4.418, 7.778], [2.374, 1.311, 9.332], [4.887, 0.625, 12.927], [9.368, 2.627, 7.271], [0.403, 8.395, 12.5], [7.318, 6.586, 5.116], [1.026, 5.926, 5.52], [5.529, 4.662, 5.661], [6.482, 9.339, 20.955], [3.712, 5.866, 23.224], [6.2, 0.62, 24.984], [3.712, 9.366, 23.226], [9.243, 2.439, 20.621], [6.242, 5.867, 23.027], [0.995, 5.862, 23.048], [5.173, 4.079, 21.415], [6.199, 4.118, 24.981], [3.4, 0.612, 25.044], [10.194, 0.766, 21.492], [8.639, 7.614, 25.047], [0.954, 4.113, 25.004], [6.2, 7.623, 24.977], [8.969, 2.359, 23.232], [7.503, 3.589, 20.614], [0.316, 9.569, 20.651], [6.877, 5.671, 20.805], [7.844, 0.205, 16.592], [2.9, 8.6, 17.958], [0.046, 7.604, 21.233], [6.241, 9.373, 23.023], [2.251, 5.864, 24.627], [8.412, 1.8, 11.95], [3.315, 7.798, 16.153], [0.792, 5.689, 20.848], [10.087, 0.611, 23.527], [1.99, 1.959, 21.062], [7.492, 9.364, 24.612], [5.081, 0.491, 21.426], [0.996, 9.364, 23.046], [7.729, 5.528, 18.953], [3.736, 2.425, 20.085], [2.251, 2.362, 24.627], [7.442, 7.566, 20.999], [10.084, 4.111, 23.53], [5.185, 5.98, 19.843], [7.492, 5.864, 24.614], [2.251, 9.364, 24.628], [8.969, 9.362, 23.23], [6.29, 9.537, 18.945], [6.242, 2.07, 18.689], [6.244, 2.362, 23.024], [5.886, 2.178, 20.731], [2.021, -0.001, 20.387], [9.966, 4.187, 21.456], [7.492, 2.361, 24.613], [3.399, 7.614, 25.043], [4.83, 4.116, 23.508], [7.421, 3.796, 18.026], [3.693, 4.535, 20.089], [0.996, 2.358, 23.045], [3.715, 2.365, 23.228], [3.995, 7.642, 19.409], [7.812, 0.44, 18.514], [4.78, 8.252, 21.128], [4.83, 7.617, 23.506], [4.832, 0.616, 23.507], [2.153, 4.128, 21.244], [0.955, 7.615, 25.004], [8.638, 4.111, 25.045], [7.579, 0.847, 20.713], [10.085, 7.614, 23.529], [3.47, 4.463, 18.077], [0.669, 2.451, 19.78], [9.473, 9.875, 19.22], [0.956, 0.615, 25.004], [8.642, 0.61, 25.046], [8.819, 2.278, 18.654], [8.969, 5.863, 23.235], [3.398, 4.115, 25.042], [4.662, 6.817, 17.566], [5.819, 4.444, 16.888], [8.596, 3.914, 16.488], [6.12, 5.608, 13.988], [9.459, 7.106, 18.157], [3.694, 0.747, 18.052], [5.215, 3.135, 11.249], [2.64, 6.435, 20.13], [5.624, 1.648, 15.154], [9.276, 5.618, 14.945], [6.681, 3.066, 13.476], [6.72, 8.204, 16.654], [4.706, 8.816, 15.445], [0.882, 3.64, 17.609], [2.163, 4.767, 13.775], [1.859, 7.922, 14.701], [9.616, 2.041, 15.456], [9.484, 9.337, 15.308], [6.368, 9.215, 13.354]]}, "run_times": ["melt and quench of 2 cells with the learned potential PET-MAD, 64 runs (162 atoms): 2,665 to 5,609 s each on 4 vCPUs (AMD EPYC, Intel Xeon).", "r²SCAN relaxation, 119 runs (162 atoms): 107 to 829 s each on 16 vCPUs (AMD EPYC, Intel Xeon).", "HSE06 single point, 4 runs (162 atoms): 426 to 900 s each on 16 vCPUs (AMD EPYC, Intel Xeon)."]}